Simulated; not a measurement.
{"formula": "Ca3Ni4Ge2", "space_group": "C2/m", "property": "optical response and colour of a metal", "method": {"name": "r²SCAN", "program": "dft", "known_error": "In our tests on 21 metals, its reflectance near 633 nm missed the measured one by 4 percentage points in the median, but by 19 to 28 in copper, TiN and AuAl₂, and in an earlier test by 38 in VN."}, "notes": ["The spectrum is that of independent particles, without local fields or spin–orbit coupling. The free electrons' damping isn't calculated, but taken as 0.1 eV. The transitions between bands are smeared by 0.1 eV, and their lifetimes, which would smooth peaks and dips, are left out.", "A reflectance is a flat surface's at normal incidence, and the colour is that of its mirror reflection in daylight. They and ε are means over polarisations. The film is free-standing and has that mean ε, and the sunlight is AM1.5G. The sphere is far smaller than the wavelength, and a value for a range is a mean over photon energy. The dip is the lowest clear local minimum from 390 to 750 nm, and its place is only rough.", "The lowest plasmon is taken as the first energy at which ε₁ rises through zero with an ε₂ under 2, or under 5 if that zero is sharp. The strongest peak of energy loss can lie far higher. Over 8 eV ε₁ often grazes zero, so the plasmon can be many eV wide, and another zero could have counted. Its energy hasn't been tested against measurement."], "structure": {"cell": {"a": 10.197, "b": 4.077, "c": 8.093, "beta": 103.13}, "sites": [["Ca", "2a", 0, 0, 0], ["Ca", "4i", 0.3799, 0, 0.6163], ["Ni", "4i", 0.0931, 0, 0.6408], ["Ni", "4i", 0.2594, 0, 0.9167], ["Ge", "4i", 0.3176, 0, 0.22]], "relaxed_in": "r²SCAN", "starting_structure": "a calculated one from the Alexandria database"}, "values": {"unscreened_plasma_energy_of_free_electrons_eV": 3.79, "least_unscreened_plasma_energy_over_polarisations_eV": 1.48, "polarisation_of_plasmon_and_onset": "in the direction in which the crystal conducts best", "lowest_plasmon_eV": 12.79, "interband_onset_eV": null, "reflectance_percent": {"450 nm": 50, "550 nm": 47, "633 nm": 53, "650 nm": 55}, "permittivity_at_633_nm": {"ε1": -1.8, "ε2": 12}, "dip_in_reflectance": {"wavelength_nm": 520, "reflectance_percent": 46}, "interband_ε2": {"0.5 eV": 33, "0.75 eV": 38, "1 eV": 28, "1.25 eV": 20, "1.5 eV": 16, "2 eV": 12, "3 eV": 8.1, "5 eV": 5.1}, "plasmonic_quality_−ε1/ε2_at_633_nm": 0.15, "colour_CIELAB": {"L*": 75, "a*": 5, "b*": -2, "C*": 5}, "sunlight_absorbed_by_an_opaque_piece_percent": 43, "daylight_through_a_10_nm_film_percent": 36, "width_of_hyperbolic_range_eV": 0.18, "absorption_of_a_small_sphere_in_water_um2_per_um3": {"400 to 700 nm": 24, "700 to 1350 nm": 5.5}, "mean_interband_ε2_from_800_to_2500_nm": 27}, "ground_state": {"method": "r²SCAN", "program": "dft", "energy_above_hull_meV_per_atom": 18, "magnetic_order": "none"}, "notes_on_the_results": {"notes": ["The free electrons' plasma energy is 3.79 eV (5.8 along b, 2.7 at 29° from c and 1.5 at 16° from a). The plasmon is given for light polarised in the direction in which the crystal conducts best. That polarisation's ε₁ first rises through zero at 3.64 eV, but with an ε₂ of 5.3 that is too damped to count as a plasmon. The lowest zero that is sharp, or has little loss, is the plasmon at 12.79 eV.", "Up to 8 eV, the mean ε₂ of the transitions between bands has a local peak of 40 at 0.7 eV. For light polarised in the direction in which the crystal conducts best, the ε₂ of the transitions between bands is already over 1 at 0.3 eV, the lowest energy that is looked at, so no onset is given. A clear window, in which it stays under 1 just above the plasmon, is looked for only where the plasmon lies under 5 eV.", "At 633 nm, by axis, ε is −6.5 + 7.2i along b, −4.7 + 16i at 24° from c and 5.9 + 14i at 11° from a. Depending on the polarisation, the reflectance runs from 42 to 62%, a contrast of 20 points.", "The absorption of a small sphere of it in water has no strong, clear peak between 0.5 and 5 eV, but rises to 75 μm² per μm³ by 5 eV. The sphere's plasmon needs ε₁ near −3.5 and a small ε₂.", "From 0.65 eV to 0.83 eV the crystal is hyperbolic: ε₁ is negative for one polarisation and positive for another, and in both larger in size than ε₂. The loss matters least at 0.74 eV, where ε is −68 + 49i along b and 24 + 18i at 3° from a. Its lower end is set by the positive ε₁, and just beyond it ε is 22 + 26i nearly perpendicular to the bc plane. Its upper end is set by the positive ε₁, and just beyond it ε is 20 + 20i at 14° from a."]}, "run_times": {"this_property": ["r²SCAN single point with independent-particle optics (9 atoms, 432 k-points, 151 bands, k·p interpolation between the k-points): 74 s on 16 vCPUs (AMD EPYC)."]}}